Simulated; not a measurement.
{"formula": "LiTiF5", "space_group": "C2/c", "property": "point defect", "of": {"defect": "interstitial Li"}, "method": {"name": "HSE06 supercell at one k-point, with the atoms held where r²SCAN left them after a search in PBEsol, and corrected for its size", "program": "VASP 6.6.1, with our DFT code for the band gap and the permittivities, and pydefect 0.10.1 for the correction"}, "notes": ["Charges from +1 to −1 were calculated, in a supercell of 70 atoms whose images lie 10.1 Å apart. There, at one mean-value k-point, away from Γ, VASP relaxed eight defect structures with PBEsol, and then, with r²SCAN, the best at each charge that the defect held. A relaxation stops, often at its first step in the second functional, once it is predicted to gain under 4 meV more in the first or 8 meV in the second, and that gain is counted. One that runs out of steps may have up to 50 meV left. The size correction (after Kumagai and Oba) uses a static permittivity of 5 to 26 by axis.", "Only its likeliest places were calculated, so a lower one may have been missed. Only the nearest neighbours are listed, so longer bonds may be left out.", "The remaining notes are on the crystal's structure and ground state.", "The gap of a halide in r²SCAN is typically 25 to 35% too narrow, by our tests."], "caution": "Some of these results are doubtful; see the notes after them.", "structure": {"cell": {"a": 8.129, "b": 6.733, "c": 7.559, "beta": 118.66}, "sites": [["Li", "4e", 0, 0.4414, 0.25], ["Ti", "4a", 0, 0, 0], ["F", "4e", 0, 0.9296, 0.25], ["F", "8f", 0.0299, 0.2632, 0.4564], ["F", "8f", 0.2445, 0.4653, 0.861]], "relaxed_in": "r²SCAN", "starting_structure": "a calculated one from the Alexandria database"}, "values": {"host_band_gap_eV": 6.38, "stable_charges": [1, 0], "further_charges_may_be_stable": true, "transition_levels": [{"charges": "+1/0", "above_valence_band_eV": 5.46, "below_conduction_band_eV": 0.91}]}, "ground_state": {"method": "r²SCAN", "program": "our DFT code", "energy_above_hull_meV_per_atom": 12, "magnetic_order": "none"}, "notes_on_the_results": {"notes": ["VASP then ran HSE06 on two of the defect's structures and on the perfect cell, with the atoms held. Those are the states that were stable in r²SCAN or might become so, and the hybrid hasn't tested any other charge. The valence-band top is the perfect cell's highest level, moved by r²SCAN's step from its k-point to the true top, and the gap of 6.4 eV is HSE06's by our DFT code.", "As the Fermi level rises through the gap, the defect's charge goes from +1 to 0. (+1/0) lies 5.46 eV above the valence-band top and 0.91 eV below the conduction-band bottom. No negative state was found to be stable in the gap (but no starting structure put a second electron into the first one's distortion).", "Counting from the valence-band top, the study from r²SCAN's energies, in the same gap, has (+1/0) at 4.42 eV. That study's energy at a charge of 0 isn't plain r²SCAN's, whose self-interaction tends to spread a carrier. The trapped electron's energy is taken from its orbital, as calculated in the same structure without that carrier.", "At a charge of +1, it has 4 F at 1.83 to 1.94 Å, and 2 Li atoms have moved 1.0 Å away from it. At a charge of 0, with one unpaired electron and 88% of the atoms' spin on one Ti, it has 4 F at 1.84 to 1.95 Å, and 2 Li atoms have moved 1.0 Å away from it.", "With self-interaction taken out, the study in r²SCAN traps an electron 1.96 eV from the conduction-band bottom, at a charge of 0. Methods can differ by half an eV or more on such a carrier, even on one structure.", "HSE06 often makes so wide a gap too narrow, by a few tenths of an eV or, in the widest, by over 2 eV, so levels may lie further from one edge or both than is given, and one just inside the true gap may be missed."], "on_the_method": {"known_error": "This sort of defect wasn't checked systematically, but donors' levels deeper than 0.1 eV were 0.3 eV from measured ones on average, and anion vacancies' 0.5 eV."}}, "run_times": {"this_property": ["Our DFT code, r²SCAN single point (14 atoms, 63 k-points): 12 s on 4 vCPUs (Intel Xeon).", "Our DFT code, HSE06 single point with band energies (14 atoms, 32 k-points, bands at 1 k-point): 27 s on 16 vCPUs (Intel Xeon).", "Our DFT code, r²SCAN single point with band energies (14 atoms, 128 k-points, bands at 4 k-points): 10 s on 4 vCPUs (Intel Xeon).", "Our DFT code, r²SCAN DFPT Γ-point phonons, permittivity and Born charges with their ground state (14 atoms, 63 k-points, further k-points of its own for the field's response): 40 s on 16 vCPUs (Intel Xeon).", "pydefect, finite-size charge corrections, 16 runs: 2 s each on 4 vCPUs, summing to 32 s.", "Its runs, timed or not, include those on the perfect crystal, and the semilocal search for the defect's structures."]}}